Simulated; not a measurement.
{"formula": "AgZn8", "space_group": "C2/m", "property": "plasma frequency and Fermi velocity", "method": {"name": "r²SCAN", "program": "The DFT code and BoltzTraP2 26.3.1", "known_error": "In our tests on 28 metals, its plasma frequencies missed the measured ones by 13% in the median and were mostly too high, most of all in the magnets Fe and FeSn, at 1.7 and 2.6 times the measured."}, "notes": ["BoltzTraP2 interpolated the bands from 6197 irreducible k-points. The sums over the Fermi surface are at 300 K, without spin–orbit coupling. The plasma frequency is Drude's, unscreened. All electrons are taken to have one mean free path λ, which isn't calculated. Correlations that make electrons heavier are left out."], "structure": {"cell": {"a": 4.786, "b": 8.32, "c": 6.689, "beta": 103.81}, "sites": [["Ag", "2a", 0, 0, 0], ["Zn", "4g", 0, 0.3336, 0], ["Zn", "4i", 0.2258, 0, 0.6619], ["Zn", "8j", 0.2184, 0.3305, 0.6635]], "relaxed_in": "r²SCAN", "starting_structure": "a calculated one from the Alexandria database"}, "values": {"plasma_frequency_eV": 7.02, "rms_fermi_velocity_1e5_m_per_s": 11.0, "resistivity_times_mean_free_path_1e-16_ohm_m2": 12.6, "lowest_plasma_frequency_eV": 6.5, "highest_plasma_frequency_eV": 7.76, "resistivity_times_mean_free_path_along_best_axis_1e-16_ohm_m2": 10.9, "resistivity_times_mean_free_path_along_worst_axis_1e-16_ohm_m2": 13.9}, "ground_state": {"method": "r²SCAN", "program": "dft", "energy_above_hull_meV_per_atom": 10, "magnetic_order": "none"}, "notes_on_the_results": {"notes": ["The plasma frequency is 7.76 eV at 5° from the normal to the ab plane, 6.74 along b and 6.50 at 5° from a, with a root mean square of 7.02. On their own k-mesh, these sums have 0.22 states per eV and atom at the Fermi level.", "The resistivity times λ is 10.9 × 10⁻¹⁶ Ω m² normal to the ab plane, 13.5 along b and 13.9 along a, with a harmonic mean of 12.6.", "The remaining notes are on the crystal's structure and ground state.", "The crystal's relaxation began in space group P-1 with 9 atoms in the primitive cell, and ended within 0.03 Å of the higher symmetry of space group C2/m."]}, "run_times": {"this_property": ["r²SCAN single point with band energies, 12 runs (9 atoms, 360 k-points): from 11 s (bands at 320 k-points) to 42 s (bands at 1,239 k-points) on 16 vCPUs, summing to 4.3 min.", "BoltzTraP2, band interpolation and Boltzmann transport, 3 runs (9 atoms, 5 bands): from 8 s (304 irreducible k-points) to 31 s (2,167 irreducible k-points) on 4 vCPUs (AMD EPYC), summing to 52 s.", "BoltzTraP2, band interpolation and Boltzmann transport (9 atoms, 5 bands, 6,197 irreducible k-points): 81 s on 32 vCPUs (AMD EPYC).", "Together these used 1.9 vCPU-hours."]}}